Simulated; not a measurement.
{"film": "amorphous In–Zn oxide (In:Zn = 1:3)", "defect": "an oxygen vacancy", "method": "Plane-wave PAW DFT in VASP 6.6.1, with the potentials In_d, Ga_d_GW, Zn, O and H, at 450 eV, in a periodic amorphous cell of about 72 metal atoms, made self-consistent at the one k-point (¼, ¼, ¼). Each run begins with a rough one in PBEsol, which in a charged cell gives a BRMIX warning, as it starts from neutral atoms. Every run is a single point at a structure that r²SCAN relaxed in our DFT code, in a cell that a learned potential had quenched. A defect's structure is a minimum from a search about one site. It needn't be the lowest there, nor its charge the stable one. The cell has one defect for about 100 O, and a uniform background cancels any charge. Its O are matched to the perfect film's by the least movement, which also names any vacant site, and a distance from the defect is from the nearest of that site and its H. The O K edge is the absorption of X-rays by one O's 1s electron, in the dipole approximation, as the mean of three polarisations. The cell is made self-consistent, without spin, with a whole 1s electron or half of one taken from that O and from the cell, in the meta-GGA r²SCAN or LAK. With that density held, the empty levels are found at four special k-points. A line's energy is its level, plus the cost in total energy of the whole hole in the same functional, plus one constant for each method, which puts crystalline ZnO's highest peak at 537.6 eV, the median of seven published spectra, which span 1.1 eV. Lines are Gaussians, 1 eV wide at half height, and there are no vibrations or excitations of a second electron. Everything is for 528 to 548 eV. The edge is where the cross-section first reaches 0.25 Mb, the mean energy is weighted by it, and a peak is a maximum that stands out by 3% of the highest. An initial-state shift is the depth of r²SCAN's 1s level with no hole, less the mean in the perfect cell. For that, the levels of the half of the atoms that lie furthest from the defect are aligned with the perfect cell's. The O is the hydroxyl's, or at a vacancy the one within 4 Å whose level the vacancy changes most, up or down. It's compared with the O at the same site of the perfect film. A film's spectrum would be the mean over all its O. In, Ga and Zn count as bonded to O within 2.65, 2.35 and 2.5 Å, and to H within 2.45, 2.2 and 2.25, and H to O within 1.3.", "film's_making": "The film is modelled by 7 cubic, periodic and stoichiometric cells of 153 atoms, with no surface and no hydrogen of their own. A learned potential cooled each from a melt, at 30 K/ps from 1,900 to 700 K, at no pressure. Most compositions were cooled more slowly, but those like this one then tend to crystallise. 3 more of this film's cells were dropped for beginning to crystallise. r²SCAN relaxed the cells to zero pressure, though a cube keeps a shear stress of about 1 GPa, and aged them: it put a vacancy (neutral, and +2) or a proton at each O, or a hydride beside each metal atom, relaxed, undid that and relaxed again, and kept any form that was over 0.04 eV lower with no O–O or metal–metal bond. A wider search can still find lower ones. A sputtered or ALD film isn't made so, and its structure may differ.", "known_errors": "At three sites in r²SCAN with a whole hole, a 3×3×3 mesh in place of the four k-points changed the cross-section by 1% on average, and moved the edge and peaks by at most 0.1 eV, though a faint peak can come or go. No larger cell was tried, and no second code has repeated a spectrum.", "lab_check": "Six measured peaks of crystalline β-Ga₂O₃, In₂O₃ and Mg(OH)₂ were compared with our nearest ones. On the scale that we had fixed beforehand, from the highest peaks of ZnO and MgO, r²SCAN's with a whole hole were 1.0 eV off on average, or 30% of the peaks' spacing, which misses our bar of 15%. That matched different peaks of MgO, so after seeing the spectra we set the scale here on ZnO alone. On it the miss is 0.5 eV (15%) with a whole hole in either functional, which is no fresh test. Half a hole does as well on the oxides, but gives no separate first peak in the hydroxide. The heights weren't checked, and we found no measured spectrum of a film like these or of a defect.", "series": "O K edges: oxygen vacancies in amorphous In–Zn oxide (In:Zn = 1:3)", "cell": {"name": "cell 5, site 72", "atoms_with_no_defect": "In18 Zn54 O81", "side_Å": 12.4, "film's_density_g/cm³": 6.03}, "charge": "0", "metals_about_the_vacant_site_in_the_perfect_film": "Zn4", "atoms_within_4_Å_of_the_defect_or_described_below,_by_their_numbers_in_this_cell,_xyz_in_Å": "the vacant site: 0.00 0.00 0.00; Zn 37: 0.87 -0.42 1.31; Zn 50: 0.25 -1.56 -0.81; Zn 39: -1.78 0.18 0.53; Zn 59: 0.98 1.36 -1.30; O 102: 1.07 -0.52 -2.30; O 126: 1.81 -2.03 0.30; O 114: 1.73 1.10 2.32; O 151: 1.01 2.97 -0.07; O 133: -2.99 0.80 -0.96; O 79: -2.39 -1.24 2.02; O 119: 0.76 -1.38 3.00; O 135: -0.22 1.90 -2.86; O 140: -2.39 1.66 1.88; Zn 56: -0.41 0.01 -3.52; O 146: -0.72 -3.22 -1.30; Zn 58: -2.38 -2.30 -1.78; O 112: 2.91 1.81 -1.60; O 143: -2.15 -0.93 -3.13; Zn 52: -1.09 -1.45 3.48", "about_this_form": ["In r²SCAN this form's highest filled level lies 0.3 to 0.7 eV under the conduction edge. "], "O": "atom 102", "is": "the most changed O within 4 Å", "neighbours_(and_how_many_O_each_metal_has)": "Zn at 1.94 Å (4 O), Zn at 2.00 Å (3 O), Zn at 2.00 Å (4 O), Zn at 2.13 Å (4 O)", "from_the_defect_Å": 2.59, "in_the_perfect_film": "Zn at 1.88 Å (4 O), Zn at 1.95 Å (4 O), Zn at 1.96 Å (4 O)", "moved_from_there_Å": 0.32, "initial-state_shift_in_r²SCAN_eV": 0.39, "of_which_the_change_from_the_perfect_film_eV": 0.64, "absorption_in_the_perfect_film": {"cross-section_in_Mb_at_every_0.5_eV_from_528_eV": {"r²SCAN, whole hole": "0.00 0.00 0.00 0.00 0.01 0.04 0.11 0.25 0.39 0.46 0.53 0.66 0.88 1.05 1.08 0.99 0.89 0.87 0.84 0.73 0.60 0.48 0.44 0.49 0.47 0.43 0.41 0.43 0.44 0.47 0.48 0.47 0.41 0.35 0.32 0.31 0.31 0.34 0.34 0.33 0.34", "r²SCAN, half a hole": "0.00 0.00 0.00 0.01 0.04 0.10 0.21 0.31 0.36 0.41 0.48 0.61 0.79 0.96 1.05 1.08 1.18 1.18 1.05 0.93 0.74 0.62 0.65 0.64 0.57 0.53 0.55 0.55 0.56 0.59 0.59 0.54 0.47 0.42 0.39 0.37 0.39 0.38 0.36 0.36 0.36", "LAK, whole hole": "0.00 0.00 0.00 0.00 0.01 0.05 0.14 0.29 0.41 0.47 0.54 0.68 0.89 1.04 1.06 0.94 0.84 0.83 0.81 0.69 0.58 0.47 0.43 0.46 0.44 0.40 0.40 0.41 0.43 0.46 0.47 0.46 0.40 0.34 0.31 0.31 0.31 0.33 0.33 0.33 0.33"}, "peaks_in_eV_(and_Mb)": {"r²SCAN, whole hole": "534.8 (1.09), 539.6 (0.49), 543.2 (0.48)", "r²SCAN, half a hole": "536.2 (1.20), 539.2 (0.66), 542.7 (0.60)", "LAK, whole hole": "534.8 (1.07), 539.6 (0.46), 543.0 (0.47)"}, "edge_eV": {"r²SCAN, whole hole": 531.51, "r²SCAN, half a hole": 531.18, "LAK, whole hole": 531.39}, "mean_energy_eV": {"r²SCAN, whole hole": 538.4, "r²SCAN, half a hole": 538.59, "LAK, whole hole": 538.32}}, "absorption_with_the_defect": {"cross-section_in_Mb_at_every_0.5_eV_from_528_eV": {"r²SCAN, whole hole": "0.00 0.00 0.00 0.00 0.00 0.03 0.09 0.20 0.40 0.58 0.68 0.75 0.85 0.98 1.02 0.93 0.80 0.72 0.68 0.67 0.69 0.66 0.55 0.51 0.52 0.51 0.47 0.46 0.50 0.53 0.49 0.47 0.46 0.38 0.31 0.30 0.30 0.31 0.36 0.38 0.35", "r²SCAN, half a hole": "0.00 0.00 0.00 0.01 0.03 0.09 0.17 0.32 0.46 0.56 0.64 0.71 0.85 1.00 1.06 1.02 1.00 0.96 0.85 0.84 0.85 0.74 0.68 0.67 0.64 0.61 0.58 0.62 0.67 0.64 0.60 0.59 0.51 0.41 0.38 0.36 0.36 0.41 0.42 0.39 0.37", "LAK, whole hole": "0.00 0.00 0.00 0.00 0.01 0.05 0.12 0.24 0.45 0.60 0.69 0.77 0.87 0.97 0.97 0.87 0.73 0.66 0.64 0.65 0.67 0.64 0.53 0.49 0.50 0.48 0.44 0.44 0.48 0.51 0.48 0.45 0.45 0.37 0.30 0.29 0.29 0.31 0.37 0.38 0.35"}, "peaks_in_eV_(and_Mb)": {"r²SCAN, whole hole": "534.8 (1.02), 542.5 (0.53)", "r²SCAN, half a hole": "535.0 (1.06), 537.8 (0.86), 542.1 (0.67), 546.8 (0.42)", "LAK, whole hole": "534.7 (0.99), 542.5 (0.51), 547.3 (0.38)"}, "edge_eV": {"r²SCAN, whole hole": 531.65, "r²SCAN, half a hole": 531.27, "LAK, whole hole": 531.52}, "mean_energy_eV": {"r²SCAN, whole hole": 538.5, "r²SCAN, half a hole": 538.63, "LAK, whole hole": 538.42}}, "change_from_the_perfect_film_eV": {"edge": {"r²SCAN, whole hole": 0.14, "r²SCAN, half a hole": 0.1, "LAK, whole hole": 0.14}, "mean energy": {"r²SCAN, whole hole": 0.1, "r²SCAN, half a hole": 0.04, "LAK, whole hole": 0.09}}, "run_times": ["r²SCAN ground state, with core levels and field gradients, in VASP, 2 runs (152 to 153 atoms): 417 to 571 s each on 16 vCPUs (AMD EPYC, Intel Xeon).", "r²SCAN single point with a core hole, and its absorption at that density, in VASP, 2 runs (152 to 153 atoms): 992 to 1,484 s each on 16 vCPUs (Intel Xeon).", "r²SCAN single point with half a core hole, and its absorption at that density, in VASP, 2 runs (152 to 153 atoms): 1,310 to 1,735 s each on 16 vCPUs (AMD EPYC, Intel Xeon).", "LAK single point with a core hole, and its absorption at that density, in VASP, 2 runs (152 to 153 atoms): 995 to 1,637 s each on 16 vCPUs (AMD EPYC).", "LAK ground state, with core levels and field gradients, in VASP, 2 runs (152 to 153 atoms): 402 to 523 s each on 16 vCPUs (Intel Xeon)."]}